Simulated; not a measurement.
{"formula": "Rb2Ce2Fe4O9", "space_group": "Cmmm", "property": "magnetic ground state among collinear orders", "method": {"name": "r²SCAN+U (U = 1 eV on Ce and 2.5 eV on Fe)", "program": "dft", "known_error": "On oxides and halides with a U in our tests, it told rightly whether a magnet has a net moment or is an antiferromagnet in 158 of 184, missed measured ordered moments by 0.3 μB on average, and gave an order to 10 of 11 that really have none."}, "notes": ["The moments are spins alone, and a site's is that within a sphere whose radius is about 0.4 of its atom's shortest bond.", "A label such as Fe1 counts that element's sites, in the structure's order.", "In our tests on oxides, the gap in r²SCAN with a U missed measured ones by 0.5 eV on average, and was about as often too wide as too narrow."], "caution": "Some of these results are doubtful; see the notes after them.", "values": {"magnetic_order": "antiferromagnetic", "kind_of_order_is_decided_in_this_method": true, "net_moment_μB_per_formula_unit": 0.0, "site_moments_μB": {"Ce": [0.85, -0.85], "Fe1": [3.34, -3.34], "Fe2": [3.71, -3.71]}, "list_of_orders": [{"order": "spins opposed in none of the Fe1–Fe2 pairs at 3.68 Å, all of the Fe2–Fe2 pairs at 3.82 Å, all of the Fe1–Fe1 pairs at 3.96 Å, all of the Fe2–Fe2 pairs at 3.96 Å, all of the Ce–Ce pairs at 3.96 Å and half of the Ce–Fe1 pairs at 3.28 Å", "energy_meV_per_magnetic_atom": -90}, {"order": "the ground state's order (spins opposed in none of the Fe1–Fe2 pairs at 3.68 Å, all of the Fe2–Fe2 pairs at 3.82 Å, all of the Fe1–Fe1 pairs at 3.96 Å, all of the Fe2–Fe2 pairs at 3.96 Å, half of the Ce–Ce pairs at 3.96 Å and half of the Ce–Fe1 pairs at 3.28 Å)", "energy_meV_per_magnetic_atom": -89}, {"order": "spins opposed in all of the Fe1–Fe2 pairs at 3.68 Å, all of the Fe2–Fe2 pairs at 3.82 Å, all of the Fe1–Fe1 pairs at 3.96 Å, all of the Fe2–Fe2 pairs at 3.96 Å, half of the Ce–Ce pairs at 3.96 Å and half of the Ce–Fe1 pairs at 3.28 Å", "energy_meV_per_magnetic_atom": -85}, {"order": "Ce opposed to Fe (spins opposed in none of the Fe1–Fe2 pairs at 3.68 Å, none of the Fe2–Fe2 pairs at 3.82 Å, none of the Fe1–Fe1 pairs at 3.96 Å, none of the Fe2–Fe2 pairs at 3.96 Å, none of the Ce–Ce pairs at 3.96 Å and all of the Ce–Fe1 pairs at 3.28 Å)", "energy_meV_per_magnetic_atom": 0}]}, "structure": {"cell": {"a": 7.895, "b": 15.548, "c": 3.955}, "sites": [["Rb", "4g", 0.2442, 0, 0], ["Ce", "4e", 0.25, 0.25, 0], ["Fe", "4j", 0, 0.1405, 0.5], ["Fe", "4j", 0, 0.3793, 0.5], ["O", "2c", 0.5, 0, 0.5], ["O", "4i", 0, 0.1523, 0], ["O", "4i", 0, 0.346, 0], ["O", "8q", 0.2524, 0.1536, 0.5]], "relaxed_in": "r²SCAN+U (U = 1 eV on Ce and 2.5 eV on Fe)", "starting_structure": "a calculated one from the Alexandria database"}, "ground_state": {"method": "r²SCAN+U", "program": "dft", "energy_above_hull_meV_per_atom": 58}, "notes_on_the_results": {"notes": ["By their coarse meshes of k-points, the list's energies can be several meV off.", "One structure of this formula that might lie lower, Rb₂Ce₂Fe₄O₉ (from the Materials Project, a second form in space group Cmmm, with 17 atoms in its primitive cell), went uncalculated, so the energy above the hull may be too low.", "The lowest calculated mixture of competing phases rests on the fitted energy of Fe, with which that metal's compounds are usually off by 0.1 eV for each of its atoms, and seldom by over 0.3. Alloys and other metal-rich compounds of Fe are left out in r²SCAN+U, and one of them might lower the mixture.", "Fe spins are parallel out to 3.71 Å, and opposed in all of the Fe2–Fe2 pairs at 3.75 Å and in all of the Fe1–Fe1 pairs at 3.96 Å. Ce spins are opposed in half of the Ce–Ce pairs at 3.95 Å and in all at 5.59 Å. The pairs of Fe spins that O bridges at over 140° are Fe–O–Fe at 3.75 Å (180°) and 3.96 Å (151 to 169°), all opposed.", "This is the lowest state found from 43 collinear starts. The list's distances and energies, per Ce or Fe atom, are from rougher runs with fewer k-points, on the structure relaxed from parallel spins. With the two compared states relaxed and with the full k-points, this state lies 99 meV per Ce or Fe atom below the state that parallel spins led to. The order that is lowest in the list ends 0.7 meV per Ce or Fe atom above this one. Some spins of a parallel start turned over by themselves, so there is no relaxed parallel state to compare with. The list leaves out further states, from −85 up.", "An order of the f orbitals shifts atoms by up to 0.02 Å, which is averaged out in the structure that is given. Before that averaging, Fe2 has 5 O (1 at 1.88, 3 at 2.02 and 1 at 2.07 Å).", "The electrons with a U may settle in several states, and this is the lowest that a search found in this cell. The orbitals with a U have less symmetry than the starting structure, and the atoms were free to follow. The moment on Ce is the spin alone, without the orbital moment, which opposes the spin and is usually larger."]}}